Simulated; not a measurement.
{"material": "amorphous Zn₅₆Si₃₀Sn₁₄ oxide", "nominal_atomic_percent": {"O": 59.02, "Si": 12.3, "Sn": 5.74, "Zn": 22.95}, "how_its_cells_were_made": "The learned potential PET-MAD-S 1.6 cooled 6 melts of about 100 atoms (starting temperature 3300 to 4000 K) at 72 to 89 K/ps, with its pressure corrected to DFT's, to 45% of their starting temperature, and then to 300 K in a few ps. VASP, in r²SCAN+rVV10 without spin, then relaxed each glass's atoms and volume at 0 K. Springs kept the hot anions from pairing. So fast a quench leaves more disorder than a real glass has, and the composition may really crystallise or unmix.", "cell": "Number 3 of 6. One cell's values scatter about the glass's.", "atoms_in_the_cell": {"O": 59, "Si": 13, "Sn": 5, "Zn": 23}, "structure": {"method": "A learned potential's quench, last relaxed in r²SCAN+rVV10 by our DFT code.", "cubic_cell_side_angstrom": 10.708, "positions_angstrom": {"O": [[6.02, 4.12, 10.49], [3.61, 8.36, 6.4], [3.76, 3.61, 4.46], [7.88, 9.37, 8.97], [6.19, 10.66, 3.22], [8.06, 0.22, 6.26], [2.65, 8.99, 9.37], [6.16, 1.61, 0.69], [8.35, 2.64, 5.21], [3.87, 3.04, 9.07], [9.73, 8.65, 6.34], [9.84, 0.4, 8.63], [4.28, 6.13, 2.09], [8.98, 0.22, 0.31], [9.13, 3.31, 0.56], [5.34, 9.02, 8.44], [10.41, 5.49, 8.15], [6.22, 4.73, 4.92], [10.37, 6.41, 4.82], [1.25, 2.3, 8.6], [6.13, 9.25, 5.51], [1.41, 8.89, 4.98], [8.56, 1.34, 2.77], [10.33, 8.85, 9.88], [1.69, 4.95, 2.32], [6.01, 7.5, 3.5], [1.64, 4.46, 10.39], [4.35, 8.87, 0.51], [1.37, 7.37, 7.24], [0.09, 1.45, 6.25], [5.91, 6.72, 10.36], [5.76, 1.97, 4.7], [4.7, 0.32, 6.66], [8.06, 5.46, 9.36], [3.49, 6.16, 8.95], [6.1, 3.73, 2.39], [7.47, 6.98, 5.55], [1.76, 6.93, 0.45], [1.18, 3.29, 4.37], [2.01, 9.88, 1.15], [7.72, 5.57, 1.21], [2.57, 6.5, 4.88], [2.93, 1.08, 4.06], [6.97, 9.15, 1.1], [5.76, 5.96, 7.32], [8.29, 8.89, 3.92], [0.8, 1.84, 0.48], [8.19, 4.95, 6.82], [3.86, 9.25, 3.55], [3.48, 0.63, 10.18], [9.08, 3.13, 8.37], [1.72, 10.59, 7.45], [6.67, 1.25, 8.28], [0.16, 9.0, 2.67], [3.92, 3.04, 1.14], [2.57, 2.24, 6.38], [9.21, 4.31, 3.03], [5.16, 3.43, 6.83], [10.29, 5.7, 0.98]], "Si": [[6.91, 5.48, 10.47], [6.86, 5.64, 6.2], [2.54, 2.49, 4.79], [8.97, 4.72, 8.25], [7.0, 8.21, 4.61], [1.39, 1.46, 7.23], [5.56, 3.06, 0.97], [2.21, 7.77, 5.87], [3.12, 9.84, 10.68], [5.25, 3.4, 5.25], [9.21, 10.03, 9.66], [9.14, 4.65, 1.46], [1.19, 5.47, 0.87]], "Sn": [[2.49, 2.44, 10.32], [4.71, 0.08, 4.64], [6.62, 10.15, 7.42], [7.36, 0.3, 1.51], [10.17, 8.34, 4.37]], "Zn": [[5.35, 8.99, 2.18], [1.99, 9.77, 3.11], [1.01, 5.34, 4.06], [0.58, 8.53, 0.85], [7.67, 3.25, 3.49], [10.0, 1.78, 1.55], [3.9, 7.23, 3.68], [0.96, 9.01, 8.45], [3.83, 6.9, 0.14], [7.71, 0.74, 4.47], [9.9, 10.49, 6.76], [1.6, 5.79, 8.79], [4.88, 1.86, 8.03], [3.53, 9.88, 7.77], [10.18, 6.81, 6.77], [7.98, 2.12, 7.12], [6.18, 5.77, 2.54], [3.53, 4.38, 2.49], [10.22, 2.18, 9.62], [10.16, 2.81, 4.98], [4.52, 7.37, 7.81], [6.31, 8.62, 10.1], [4.54, 4.64, 8.33]]}}, "density": {"method": "The volume that VASP's r²SCAN+rVV10 gave after the learned potential's quench.", "known_error": "It was 4% from the measured density (root mean square) in 45 oxide glasses and dense films.", "g_per_cm3": 4.61}, "thermal_conductivity": {"method": "Calculated by the harmonic theory of Allen and Feldman, in r²SCAN+rVV10 without spin, by our plane-wave PAW DFT code. That relaxed the cell's atoms again at its volume, to 0.003 eV/Å, and found its force constants by perturbation theory, at 500 eV and Γ. They were interpolated to 4×4×4 wavevectors, with the long-ranged forces of the Born charges. A mode's diffusivity sums its couplings to the others by the heat flux, and we gave that sum's delta function a Gaussian's standard deviation of 1.2 meV, which is four spacings of the lower half of the modes. The modes have Bose–Einstein statistics, and the structure is frozen at every temperature. Anharmonicity, the long free paths of sound waves, any electrons' heat and a film's interfaces are left out.", "known_error": "It usually reads low, and it failed its check on films. For about 55 bulk oxide glasses at room temperature, it gave a median 0.8 of the measured value, and 0.65 to 1.1 for eight in ten. About a quarter of those were measured as diffusivities, which we multiplied by our own heat capacities. For 19 oxide and nitride films the median was 0.8 too, but that range was 0.5 to 1.6, and it predicted the changes between one laboratory's films no better than assuming none. In–Zn and In–Ga–Zn oxides read 0.45 to 0.75, and no oxide of Hf or Zr could be checked. Other temperatures are nearly unchecked, and the cold values can be much lower still, as Si₃N₄'s was at 100 K.", "at_300_k_w_per_m_k": 0.692, "along_x_y_and_z_at_300_k_w_per_m_k": [0.755, 0.647, 0.674], "by_temperature_w_per_m_k": {"100 K": 0.403, "150 K": 0.524, "200 K": 0.602, "250 K": 0.655, "300 K": 0.692, "400 K": 0.74, "500 K": 0.767, "600 K": 0.784}}, "dielectric_response": {"method": "Perturbation theory in r²SCAN+rVV10 by our DFT code, on a shifted 2×2×2 mesh, with the ions' part from the harmonic modes at Γ. One soft mode can dominate that part in a cell.", "known_error": "These weren't themselves checked against measurements. In 356 oxide cells both constants were a median 2% above those of a method in VASP, whose static constant erred by about 25% against measured oxides. That one was 1.6 to 1.8 times too high for five of nine films with much La or Zr, and only 0.4 to 0.6 of the four highest measured constants, those of Nb₂O₅, SrTa₂O₆, LaLuO₃ and a bismuth borate.", "electronic_dielectric_constant": 3.3, "static_dielectric_constant": 9.35, "mean_born_charges_e": {"O": -1.86, "Si": 3.25, "Sn": 3.8, "Zn": 2.12}}, "run_times": ["r²SCAN+rVV10 relaxation, perturbation theory with a field and Allen–Feldman sums in our DFT code (100 atoms): 480 s on 16 vCPUs (AMD EPYC)."]}